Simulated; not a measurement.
{"formula": "ZrSeS", "space_group": "P3m1", "property": "relaxed structure and ground state", "method": {"name": "r²SCAN+D4", "program": "dft", "in_general": "The crystal is relaxed with density functional theory in a plane-wave PAW code, using r²SCAN+D4, with spin. That is r²SCAN, a meta-GGA functional, with the D4 correction for dispersion forces. DFT starts from a learned potential's guess (PET-MAD or PET-OMat) where that lies near the starting structure, and from the starting structure too where the guess goes far. A few collinear magnetic orders are tried wherever a moment survives, and the relaxation keeps the starting symmetry unless such an order lowers it. All this is at 0 K, for perfectly ordered crystals, without zero-point energy, spin–orbit coupling or a Hubbard U. D4 adds an attraction between pairs of atoms, whose strength goes by their elements, their numbers of neighbours and their estimated charges, and a term for triples. For many elements the pairs' strength can change abruptly with the number of neighbours, which put steps of up to 40 meV per atom in the energies of their measured crystals as we scaled the cells. Such steps turned up with Be, Na, Mg, K, Ca, Cr, Mn, Fe, Co, Ni, Rb, Sr, Tc, Ru, Pd, In, Sn, Cs, Ba, Eu, Re, Os, Tl and Pb, though seldom with some of them. Smaller ones, of up to about 7 meV per atom, also turned up with some of the other elements, most often Mo and W.", "caveats": ["Real crystals have S and Se mixed at random. This is an ordered model, with S on one side of each layer and Se on the other."]}, "values": {"volume_Å3_per_atom": 24.63, "density_g_per_cm3": 4.54, "formation_energy_eV_per_atom": -1.69, "band_gap_eV": 0.96, "least_direct_gap_eV": 1.57, "magnetic_order": "none"}, "structure": {"cell": {"a": 3.738, "c": 6.108}, "sites": [["Zr", "1a", 0, 0, 0], ["Se", "1b", "1/3", "2/3", 0.2646], ["S", "1c", "2/3", "1/3", 0.7735]], "relaxed_in": "r²SCAN+D4", "starting_structure": "a calculated one from the Materials Project", "before_relaxation": {"space_group": "P3m1", "cell": {"a": 3.75, "c": 6.235}, "sites": [["Zr", "1a", 0, 0, 0], ["Se", "1b", "1/3", "2/3", 0.2591], ["S", "1c", "2/3", "1/3", 0.7784]]}}, "notes_on_the_results": {"notes": ["Relaxed ZrSeS: space group P3m1, 3 atoms in the primitive cell, 24.63 Å³ per atom, 4.54 g/cm³", "Neighbours: Zr has 3 S at 2.56 Å and 3 Se at 2.70 Å [ZrS₃Se₃ octahedron]. Se has 3 Zr at 2.70 Å. S has 3 Zr at 2.56 Å. The shortest Zr–Zr distance is 3.74 Å.", "The strongest bonds, judged by their lengths, form layers, and the shortest contact between those is Se–S at 3.78 Å.", "Formation energy: −1.690 eV per atom, from ω-Zr (space group P6/mmm; r²SCAN+D4 puts this form 13 meV per atom lower than hcp Zr), trigonal Se (space group P3_121) and orthorhombic S₈ (space group Fddd).", "Magnetism: no moments survive from a start with parallel spins.", "Band gap (r²SCAN+D4): 0.96 eV, indirect, from Γ to L. The least direct gap is 1.57 eV, at Γ."]}, "run_times": {"this_calculation": ["r²SCAN+D4 single point, 2 runs (3 atoms): 5 s (600 k-points) and 10 s (144 k-points, spin-polarised) on 4 vCPUs (Intel Xeon).", "r²SCAN+D4 relaxation, 3 runs (3 atoms): from 5 s (144 k-points, 7 steps) to 14 s (288 k-points, 5 steps) on 4 vCPUs, summing to 24 s.", "r²SCAN+D4 single point with band energies, 3 runs (3 atoms, 375 k-points): from 4 s (bands at 15 k-points) to 8 s (bands at 207 k-points) on 4 vCPUs (Intel Xeon), summing to 18 s.", "Together these used 3.8 vCPU-minutes."]}}